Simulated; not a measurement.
{"formula": "AgRhNpO6", "space_group": "P-31c", "property": "altermagnetism and spin splitting", "method": {"name": "r²SCAN", "program": "dft", "known_error": "Its classing of a given order agreed with a second analysis for all 137 antiferromagnets in our tests, so it is as sure as the calculated order and structure."}, "notes": ["These values belong to the calculated collinear order, which may well not be the real one, and another order would have others.", "The values leave out spin–orbit coupling.", "The remaining notes are on the crystal's structure and ground state.", "A partly filled 5f shell has several states in r²SCAN, and a calculation can end in one that is up to 0.1 eV per atom above the lowest, with another gap and another ranking of the magnetic orders.", "The moments on neptunium are the spins alone, without the orbital moment, which opposes the spin and is usually as large or larger. The real moments on neptunium, and their order, may be quite different, or they may vanish.", "r²SCAN puts the filled 5f levels of neptunium too high and the empty ones too low, which can close a gap.", "Without a U, r²SCAN can turn an insulating oxide or halide with moments into a metal.", "r²SCAN can give a metal moments that are too large, or that the real one lacks, and can choose the wrong order."], "structure": {"cell": {"a": 5.28, "c": 9.444}, "sites": [["Ag", "2b", 0, 0, 0], ["Rh", "2c", "1/3", "2/3", 0.25], ["Np", "2d", "2/3", "1/3", 0.25], ["O", "12i", 0.0105, 0.3606, 0.1347]], "relaxed_in": "r²SCAN", "starting_structure": "a calculated one from the Alexandria database"}, "values": {"is_altermagnet": false, "largest_spin_moment_within_a_sphere_μB": 1.02}, "ground_state": {"method": "r²SCAN", "program": "dft", "energy_above_hull_meV_per_atom": 61, "magnetic_order": "antiferromagnetic"}, "notes_on_the_results": {"notes": ["In the calculated order, spins are parallel out to 5.28 Å, and opposed in all of the Np–Np pairs at 5.62 Å and in all at 7.71 Å. The real crystal's pattern can be another.", "It isn't an altermagnet, since an inversion takes one spin's atoms to the other's, which makes the two spins' bands the same at every k-point. None of the orders that were searched is one."]}}